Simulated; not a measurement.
{"formula": "Na2HgO2", "space_group": "I4/mmm", "property": "electric field gradients and quadrupole couplings", "method": {"name": "r²SCAN", "program": "dft", "known_error": "These runs use's own PAW data, which differ from the ground state's."}, "notes": ["The gradients are for atoms at rest. Vzz is the tensor's principal value of largest size. A coupling is the size of eQVzz/h, for the isotope's tabulated quadrupole moment Q (Stone, IAEA, INDC(NDS)-0833, 2021).", "Spin–orbit coupling is left out, which can move the gradients at and beside Hg. In our tests it moved some heavy elements' by next to nothing, and Bi's in Bi₂Se₃ by over half.", "We haven't compared a gradient at Hg with measurement, so the known error doesn't cover it.", "The remaining notes are on the crystal's structure and ground state.", "The gap in r²SCAN is typically 20 to 30% too narrow, by our tests."], "caution": "The crystal's structure or ground state is in some doubt; see the notes after the results.", "structure": {"cell": {"a": 3.388, "c": 13.296}, "sites": [["Na", "4e", 0, 0, 0.3229], ["Hg", "2a", 0, 0, 0], ["O", "4e", 0, 0, 0.1487]], "relaxed_in": "r²SCAN", "starting_structure": "a measured one from the Crystallography Open Database"}, "values": {"sites": {"Na": {"Vzz_1e21_V_per_m2": 1.43, "asymmetry": 0.0, "isotope": "23Na", "quadrupole_coupling_size_MHz": 3.6, "highest_NQR_line_MHz": 1.8}, "Hg": {"Vzz_1e21_V_per_m2": -78.5, "asymmetry": 0.0, "Vzz_axis": "along c (towards a neighbouring O)", "isotope": "201Hg", "quadrupole_coupling_size_MHz": 734, "highest_NQR_line_MHz": 367}, "O": {"Vzz_1e21_V_per_m2": 14.5, "asymmetry": 0.0, "isotope": "17O", "quadrupole_coupling_size_MHz": 8.96, "highest_NQR_line_MHz": 2.69}}}, "ground_state": {"method": "r²SCAN", "program": "dft", "energy_above_hull_meV_per_atom": 0, "magnetic_order": "none"}, "notes_on_the_results": {"notes": ["The remaining notes are on the crystal's structure and ground state.", "Learned potentials relaxed some other structures of this formula and put them higher, and DFT didn't calculate them, so one may still be lower."]}, "run_times": {"this_property": ["r²SCAN single point with electric field gradients (5 atoms, 512 k-points): 6 s on 4 vCPUs (Intel Xeon)."]}}